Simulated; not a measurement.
{"formula": "Ba3Sr2Au4Zn2", "space_group": "P-3m1", "property": "optical response and colour of a metal", "method": {"name": "r²SCAN+rVV10", "program": "dft", "known_error": "In our tests on 21 metals, its reflectance near 633 nm missed the measured one by 4 percentage points in the median, but by 19 to 28 in copper, TiN and AuAl₂, and in an earlier test by 38 in VN."}, "notes": ["The spectrum is that of independent particles, without local fields or spin–orbit coupling. The free electrons' damping isn't calculated, but taken as 0.1 eV. The transitions between bands are smeared by 0.1 eV, and their lifetimes, which would smooth peaks and dips, are left out.", "A reflectance is a flat surface's at normal incidence, and the colour is that of its mirror reflection in daylight. They and ε are means over polarisations. The film is free-standing and has that mean ε, and the sunlight is AM1.5G. The sphere is far smaller than the wavelength, and a value for a range is a mean over photon energy.", "r²SCAN+rVV10 puts the filled d bands of Au too high, so any transitions from them begin too low, in a true metal by some tenths of an eV. Local fields would change ε most for light polarised perpendicular to its layers.", "The lowest plasmon is taken as the first energy at which ε₁ rises through zero with an ε₂ under 2, or under 5 if that zero is sharp. The strongest peak of energy loss can lie far higher."], "structure": {"cell": {"a": 4.589, "c": 19.632}, "sites": [["Ba", "1a", 0, 0, 0], ["Ba", "2c", 0, 0, 0.2289], ["Sr", "2d", "1/3", "2/3", 0.4125], ["Au", "2d", "1/3", "2/3", 0.1154], ["Au", "2d", "1/3", "2/3", 0.6699], ["Zn", "2d", "1/3", "2/3", 0.8851]], "relaxed_in": "r²SCAN+rVV10", "starting_structure": "a calculated one from the Alexandria database"}, "values": {"unscreened_plasma_energy_of_free_electrons_eV": 2.87, "least_unscreened_plasma_energy_over_polarisations_eV": 2.49, "polarisation_of_plasmon_and_onset": "across c", "lowest_plasmon_eV": 3.68, "interband_onset_eV": null, "width_of_clear_window_above_plasmon_eV": 0.0, "reflectance_percent": {"450 nm": 52, "550 nm": 65, "633 nm": 71, "650 nm": 72}, "permittivity_at_633_nm": {"ε1": -10, "ε2": 9.0}, "interband_ε2": {"0.5 eV": 56, "0.75 eV": 40, "1 eV": 32, "1.25 eV": 27, "1.5 eV": 18, "2 eV": 8.2, "3 eV": 2.9, "5 eV": 5.0}, "plasmonic_quality_−ε1/ε2_at_633_nm": 1.1, "colour_CIELAB": {"L*": 85, "a*": 2, "b*": 11, "C*": 11}, "sunlight_absorbed_by_an_opaque_piece_percent": 34, "daylight_through_a_10_nm_film_percent": 49, "width_of_hyperbolic_range_eV": 0.0, "absorption_of_a_small_sphere_in_water_um2_per_um3": {"400 to 700 nm": 47, "700 to 1350 nm": 5.4}, "mean_interband_ε2_from_800_to_2500_nm": 33}, "ground_state": {"method": "r²SCAN+rVV10", "program": "dft", "energy_above_hull_meV_per_atom": 61, "magnetic_order": "none"}, "notes_on_the_results": {"notes": ["The free electrons' plasma energy is 2.87 eV (3.0 across c and 2.5 along c). The plasmon is given for light polarised across c, where the crystal conducts best. With the transitions between bands, the lowest plasmon lies at 3.68 eV, where that polarisation's ε₁ rises through zero and ε₂, with the free electrons' part, is 1.4. By axis, the lowest plasmons are: 3.68 eV across c and 7.98 eV (a zero at 3.20 eV is too damped) along c.", "Up to 8 eV, the mean ε₂ of the transitions between bands has a local peak of 5.1 at 5.1 eV. For light polarised across c, the ε₂ of the transitions between bands is already over 1 at 0.3 eV, the lowest energy that is looked at, so no onset is given. It is over 1 at the plasmon, so no clear window, in which it would stay under 1, opens there.", "At 633 nm, depending on the polarisation, it reflects 70% across c and 75% along c, a contrast of 5 points.", "Between 0.5 and 5 eV, a small sphere of it in water absorbs with its most prominent peak at 3.19 eV, where its cross-section for each volume is 114 μm² per μm³ and ε is −3.0 + 2.2i for the polarisation that absorbs most. The sphere's plasmon needs ε₁ near −3.5 and a small ε₂.", "From 3.20 eV to 3.67 eV, ε₁ is negative for one polarisation and positive for another, and that is the widest of several such stretches. But to count as hyperbolic it has to be larger in size than ε₂ in both, and no such range is 0.05 eV wide. Within that stretch it comes nearest at 3.56 eV, where ε is −0.79 + 1.4i across c and 1.1 + 2.1i along c."]}, "run_times": {"this_property": ["r²SCAN+rVV10 single point with independent-particle optics (11 atoms, 225 k-points, 197 bands, k·p interpolation between the k-points): 4.5 min on 4 vCPUs (Intel Xeon)."]}}